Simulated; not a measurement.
{"formula": "In(IO3)3", "space_group": "P6_3", "property": "electric field gradients and quadrupole couplings", "method": {"name": "r²SCAN", "program": "dft", "known_error": "In our tests on 74 crystals, 83 quadrupole couplings of various elements lay typically 10% from the measured ones, and within 25% four times in five, though small ones can be far off."}, "notes": ["The gradients are for atoms at rest. Vzz is the tensor's principal value of largest size. A coupling is the size of eQVzz/h, for the isotope's tabulated quadrupole moment Q (Stone, IAEA, INDC(NDS)-0833, 2021). A site's number counts its element's sites in the structure's order.", "Spin–orbit coupling is left out, which can move the gradients at and beside In and I. In our tests it moved some heavy elements' by next to nothing, and Bi's in Bi₂Se₃ by over half.", "The remaining notes are on the crystal's structure and ground state.", "A real form can lie above another if it is made at high pressure or temperature. DFT can also misrank two forms, as r²SCAN puts rutile above anatase, and hcp Co above bcc.", "The gap in r²SCAN is typically 20 to 30% too narrow, by our tests."], "caution": "The crystal's structure or ground state is in some doubt; see the notes after the results.", "structure": {"cell": {"a": 9.617, "c": 5.29}, "sites": [["In", "2b", "1/3", "2/3", 0], ["I", "6c", 0.0191, 0.3342, 0.6401], ["O", "6c", 0.0558, 0.2289, 0.8841], ["O", "6c", 0.12, 0.5389, 0.7743], ["O", "6c", 0.1822, 0.714, 0.2415]], "relaxed_in": "r²SCAN", "starting_structure": "a measured one from the Crystallography Open Database"}, "values": {"sites": {"In": {"Vzz_1e21_V_per_m2": 1.88, "asymmetry": 0.0, "isotope": "115In", "quadrupole_coupling_size_MHz": 35.1, "highest_NQR_line_MHz": 5.85}, "I": {"Vzz_1e21_V_per_m2": -55.4, "asymmetry": 0.24, "Vzz_axis": "at 50° to its shortest bond (to O)", "isotope": "127I", "quadrupole_coupling_size_MHz": 922, "highest_NQR_line_MHz": 273}, "O1": {"Vzz_1e21_V_per_m2": 14.9, "asymmetry": 0.31, "isotope": "17O", "quadrupole_coupling_size_MHz": 9.2, "highest_NQR_line_MHz": 2.71}, "O2": {"Vzz_1e21_V_per_m2": 13.8, "asymmetry": 0.43, "isotope": "17O", "quadrupole_coupling_size_MHz": 8.54, "highest_NQR_line_MHz": 2.48}, "O3": {"Vzz_1e21_V_per_m2": 14.1, "asymmetry": 0.45, "isotope": "17O", "quadrupole_coupling_size_MHz": 8.71, "highest_NQR_line_MHz": 2.52}}}, "ground_state": {"method": "r²SCAN", "program": "dft", "energy_above_hull_meV_per_atom": 9, "magnetic_order": "none"}, "notes_on_the_results": {"notes": ["By Löwdin's projections, I's p orbital along the axis of Vzz holds 1.15 electrons, and the two across it 0.84 each on average. These counts move charge from anions to cations, so they compare only between sites with like neighbours, and to about 0.03 electron. In our tests such counts followed large changes of a gradient, but not always those of about 10%.", "The remaining notes are on the crystal's structure and ground state.", "The crystal lies 9 meV per atom above another structure of this formula, a measured one (COD 4503557) in space group R-3."]}, "run_times": {"this_property": ["r²SCAN single point with electric field gradients (26 atoms, 112 k-points): 15 s on 16 vCPUs (AMD EPYC).", "r²SCAN single point (26 atoms, 112 k-points): 18 s on 16 vCPUs (AMD EPYC).", "Together these used 8.8 vCPU-minutes."]}}